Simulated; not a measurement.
{"formula": "Rh2AuSn2", "space_group": "P4/mbm", "property": "plasma frequency and Fermi velocity", "method": {"name": "r²SCAN", "program": "The DFT code and BoltzTraP2 26.3.1", "known_error": "In our tests on 28 metals, its plasma frequencies missed the measured ones by 13% in the median and were mostly too high, most of all in the magnets Fe and FeSn, at 1.7 and 2.6 times the measured."}, "notes": ["BoltzTraP2 interpolated the bands from 300 irreducible k-points. The sums over the Fermi surface are at 300 K, without spin–orbit coupling. The plasma frequency is Drude's, unscreened. All electrons are taken to have one mean free path λ, which isn't calculated. Correlations that make electrons heavier are left out."], "structure": {"cell": {"a": 7.469, "c": 3.153}, "sites": [["Rh", "4g", 0.1414, 0.6414, 0], ["Au", "2a", 0, 0, 0], ["Sn", "4h", 0.3426, 0.8426, 0.5]], "relaxed_in": "r²SCAN", "starting_structure": "a calculated one from the Alexandria database"}, "values": {"plasma_frequency_eV": 4.29, "rms_fermi_velocity_1e5_m_per_s": 5.07, "resistivity_times_mean_free_path_1e-16_ohm_m2": 17.2, "lowest_plasma_frequency_eV": 4.24, "highest_plasma_frequency_eV": 4.4, "resistivity_times_mean_free_path_along_best_axis_1e-16_ohm_m2": 14.2, "resistivity_times_mean_free_path_along_worst_axis_1e-16_ohm_m2": 19.3}, "ground_state": {"method": "r²SCAN", "program": "dft", "energy_above_hull_meV_per_atom": 61, "magnetic_order": "none"}, "notes_on_the_results": {"notes": ["The plasma frequency is 4.24 eV in the ab plane and 4.40 along c, with a root mean square of 4.29. On their own k-mesh, these sums have 0.48 states per eV and atom at the Fermi level.", "The resistivity times λ is 19.3 × 10⁻¹⁶ Ω m² in the ab plane and 14.2 along c, with a harmonic mean of 17.2."]}, "run_times": {"this_property": ["r²SCAN single point with band energies (10 atoms, 252 k-points, bands at 54 k-points): 17 s on 4 vCPUs (AMD EPYC).", "r²SCAN single point with band energies, 4 runs (10 atoms, 252 k-points): from 10 s (bands at 130 k-points) to 15 s (bands at 320 k-points) on 16 vCPUs (AMD EPYC), summing to 49 s.", "BoltzTraP2, band interpolation and Boltzmann transport, 3 runs (10 atoms, 5 bands): from 6 s (54 irreducible k-points) to 7 s (300 irreducible k-points) on 4 vCPUs (Intel Xeon), summing to 20 s.", "Together these used 16 vCPU-minutes."]}}